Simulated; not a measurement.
{"formula": "BaCu3Ti4O12", "space_group": "Im-3", "property": "orbital make-up of the electronic states", "method": {"name": "r²SCAN+U (U = 3 eV on Cu and 1.4 eV on Ti), with Löwdin's projections of the states", "program": "our DFT code", "known_error": "In our tests on eleven compounds of Cr to Ni, VASP's U, which acts on other orbitals than our DFT code's, gave the d states 1 to 9 points more of the valence edge, in one made the lowest empty state another band's, and moved the d states' centre up by up to 0.4 eV and the anion's p down by up to 0.6 in the five where those were compared, while another choice of orbitals often changes a share by 10 to 60% of itself."}, "notes": ["Our DFT code projects the states on free atoms' orbitals, made orthogonal by Löwdin's method, and our own script averages over energy, so counts and shares are approximate.", "A shell's centre is the mean energy of the middle 80% of its filled states, over all its element's atoms, and its marks are the means around their 10% and 90% points. Its count includes its share of the bonds, so a formally empty shell has one too.", "What a shell has below the lowest energy that is counted, as in the 2s bands of N, O and F, is left out, so its count can be short.", "Energies are from the valence-band top, and states are counted down to −12 eV, or −17 for Ba 5p. A shell may have gaps between its marks, so its centre is a mean and needn't be a level. Weight in a distant band can pull a mark far out, and the centre too.", "The U lowers the filled states of the shell that it acts on and raises the empty ones, so these figures depend on its size.", "The shares of the highest filled and the lowest empty state are means over any states that are degenerate with them. Those within 0.3 eV can differ, since a flatter band nearby can outweigh that state.", "The rest of the states lies in shells that aren't named, such as most elements' outer s, or in no orbital, as between the atoms. Most metals' empty p shells aren't projected on, so their neighbours' counts and shares take in part of that weight.", "The empty d shell of Ba is projected on for the shares, and not for the counts.", "The d shell of Ba is wide enough to take in part of the neighbours' states, so its weight in the filled states can be too high.", "These states are calculated without spin–orbit coupling, which would split Ba 5p.", "The remaining notes are on the crystal's structure and ground state.", "In our tests on ten oxides and oxychlorides of divalent Cu, the gap in r²SCAN with a U missed measured ones by 0.4 eV on average, and was from 1.0 too narrow to 0.4 too wide.", "r²SCAN+U can choose the wrong magnetic order, or give one to a crystal that really has none."], "caution": "The crystal's structure or ground state is in some doubt; see the notes after the results.", "values": {"filled_shells": {"Ba 5p": {"electrons_per_atom": 5.8, "centre_eV": -9.6, "lower_mark_eV": -9.8, "upper_mark_eV": -5.2}, "Cu 3d": {"electrons_per_atom": 9.2, "centre_eV": -3.26, "lower_mark_eV": -5.1, "upper_mark_eV": -1.4}, "Ti 3d": {"electrons_per_atom": 1.9, "centre_eV": -3.32, "lower_mark_eV": -5.0, "upper_mark_eV": -1.1}, "O 2p": {"electrons_per_atom": 5.0, "centre_eV": -2.59, "lower_mark_eV": -4.8, "upper_mark_eV": -0.7}}, "shares_within_0.3_eV_of_the_valence_band_top_percent": {"O 2p": 75, "Cu 3d": 16, "Ti 3d": 6, "the rest": 3}, "shares_within_0.3_eV_of_the_conduction_band_bottom_percent": {"Cu 3d": 52, "Ti 3d": 28, "O 2p": 17, "the rest": 3}, "shares_of_the_highest_filled_state_percent": {"O 2p": 78, "Cu 3d": 15, "Ti 3d": 3, "the rest": 2}, "shares_of_the_lowest_empty_state_percent": {"Cu 3d": 52, "Ti 3d": 36, "O 2p": 9, "the rest": 3}}, "structure": {"cell": {"a": 7.495}, "sites": [["Ba", "2a", 0, 0, 0], ["Cu", "6b", 0, 0.5, 0.5], ["Ti", "8c", 0.25, 0.25, 0.25], ["O", "24g", 0, 0.1839, 0.3083]], "relaxed_in": "r²SCAN+U (U = 3 eV on Cu and 1.4 eV on Ti)", "starting_structure": "a calculated one from the Open Quantum Materials Database"}, "ground_state": {"method": "r²SCAN+U", "program": "our DFT code", "energy_above_hull_meV_per_atom": 74, "magnetic_order": "antiferromagnetic"}, "notes_on_the_results": {"notes": ["The highest energy at which Ba 5p holds most of the states is −9.61 eV, and the next band begins 3.75 eV above that.", "The remaining notes are on the crystal's structure and ground state.", "The electrons with a U may settle in several states, and this is the lowest that a search found in this cell."]}, "run_times": {"this_property": ["Our DFT code, r²SCAN+U single point with density of states, 2 runs (40 atoms, 4×4×4 k-mesh, 8×8×8 k-mesh for the density of states, spin-polarised): 65 to 74 s each on 16 vCPUs (AMD EPYC).", "Of these, the runs added for the analysis of the shells (methods run: r²SCAN+U) used 17 vCPU-minutes.", "Of these, the runs added for the analysis of the band edges (methods run: r²SCAN+U) used 20 vCPU-minutes.", "A calculation may also rest on runs that weren't added for it."]}}